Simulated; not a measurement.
{"formula": "Sr2Ru3O10", "space_group": "P-1", "property": "dielectric response", "method": {"name": "r²SCAN finite displacements for the vibrations and the Born charges, by forces and Berry phases, and PBEsol+U (U = 3.5 eV on Ru) perturbation theory for the electronic permittivity, at 0 K, in its magnetic order", "program": "dft", "known_error": "In our tests on magnetic insulators, nearly all with a U, PBEsol's electronic permittivity on its own structures was typically 17% above the measured one (17 crystals, whose mean errors ran from 5 to 40%), and in CrN, where it stood in as it does here, both permittivities were about 35% above those of one measured film, but no tested crystal had a moment on a 4d or 5d metal."}, "notes": ["The indices and the reflectance, at normal incidence, hold well below the gap and above the vibrations, and the polarisability is by Clausius and Mossotti's relation. A single permittivity is a mean over directions, and the single index and the reflectance follow from the mean electronic permittivity. The principal indices are listed lowest first, and the birefringence is their spread.", "Tensors have x along a and y in the plane of a and b, and a Born tensor is that of the atom at its site's listed position, with a row for each direction of the field. An element's sites are numbered in the structure's order.", "The listed frequencies are harmonic, at Γ and transverse, with each degenerate set given once, and a negative one is imaginary. Stability away from Γ wasn't calculated.", "The remaining notes are on the crystal's structure and ground state.", "r²SCAN can choose the wrong magnetic order, or give one to a crystal that really has none."], "caution": "Some of these results are doubtful; see the notes after them.", "structure": {"cell": {"a": 5.873, "b": 6.193, "c": 6.404, "alpha": 75.56, "beta": 89.77, "gamma": 62.87}, "sites": [["Sr", "2i", 0.3208, 0.3408, 0.8522], ["Ru", "1a", 0, 0, 0], ["Ru", "2i", 0.2526, 0.9964, 0.5002], ["O", "2i", 0.1112, 0.7607, 0.5566], ["O", "2i", 0.1434, 0.6638, 0.0792], ["O", "2i", 0.259, 0.9994, 0.1972], ["O", "2i", 0.2714, 0.974, 0.8086], ["O", "2i", 0.3807, 0.2419, 0.4621]], "relaxed_in": "r²SCAN", "starting_structure": "a calculated one from the Materials Project"}, "values": {"static_permittivity": null, "electronic_permittivity": 9.48, "ionic_permittivity": null, "refractive_index": 3.08, "principal_refractive_indices": [2.395, 3.289, 3.447], "birefringence": 1.052, "reflectance_below_the_gap": 0.26, "electronic_polarisability_Å3_per_formula_unit": 35.1, "static_permittivity_tensor": null, "electronic_permittivity_tensor": [[10.8, 0.06, 0.1], [0.06, 6.28, 1.74], [0.1, 1.74, 11.3]], "born_charges_e": [{"site": "Sr", "mean": 2.75, "tensor": [[2.57, -0.02, -0.01], [0.01, 3.3, 0.04], [-0.03, -0.15, 2.4]]}, {"site": "Ru1", "mean": 7.32, "tensor": [[5.45, 0.42, -0.1], [0.1, 5.76, 1.07], [0.18, 2.87, 10.75]]}, {"site": "Ru2", "mean": 6.72, "tensor": [[10.66, 0.06, -0.01], [0.01, 2.74, 1.44], [0.09, 1.37, 6.77]]}, {"site": "O1", "mean": -2.26, "tensor": [[-3.91, 0.05, -0.03], [0.01, -1.66, 0.38], [0.06, 0.5, -1.22]]}, {"site": "O2", "mean": -2.35, "tensor": [[-1.67, -0.17, 0.07], [-0.1, -3.07, 0.08], [-0.01, -0.08, -2.31]]}, {"site": "O3", "mean": -2.79, "tensor": [[-2.14, -0.1, -0.61], [-0.33, -1.24, -1.22], [-1.69, -1.54, -4.98]]}, {"site": "O4", "mean": -2.76, "tensor": [[-2.08, 0.09, 0.62], [0.36, -1.3, -1.17], [1.59, -1.62, -4.89]]}, {"site": "O5", "mean": -2.98, "tensor": [[-6.16, -0.12, 0.02], [0, -1.65, -0.09], [-0.1, 0.07, -1.13]]}], "infrared_active_frequencies_cm-1": [-121, -46, 108, 134, 148, 169, 178, 237, 294, 318, 340, 384, 395, 486, 496, 518, 553, 567, 572, 667, 719], "permittivity_that_each_adds": null, "other_optical_frequencies_cm-1": [55, 103, 123, 135, 149, 171, 210, 289, 300, 318, 373, 386, 407, 453, 472, 510, 564, 606, 612, 689, 740], "highest_polar_longitudinal_frequency_cm-1": 764}, "ground_state": {"method": "r²SCAN", "program": "dft", "energy_above_hull_meV_per_atom": 80, "magnetic_order": "antiferromagnetic"}, "notes_on_the_results": {"notes": ["Perturbation theory here doesn't take r²SCAN with spin, so the electronic permittivity is PBEsol+U's, on the same structure. HSE06 gave no electronic permittivity. The response to a field didn't converge with the k-points of our usual mesh, and no finer one was run. So PBEsol stood in for HSE06, with a U of 3.5 eV on Ru. In our tests PBEsol+U's value was 8 to 34% above HSE06's in seven magnets, and 81% in one with a narrow gap, so it doesn't compare well with another crystal's in HSE06.", "The static permittivity is too unsure to count as a result. A vibration at Γ is imaginary, at 121i cm⁻¹, so in r²SCAN the crystal would distort, unless zero-point motion or heat holds it. The ions' response holds only at a minimum. Moving the atoms along the vibration at 121i cm⁻¹ would lower the space group to P1. From the electrons and the real vibrations alone, the static permittivity would be principal values of 10.6, 36.5 and 48.8, with a mean of 32.0.", "The lowest optical vibration's kinetic energy is 79% O and 12% Ru, and the highest one's 100% O.", "By site, the lowest vibration's kinetic energy is 75% O2 and 12% Ru1.", "With so narrow a gap the electronic permittivity can be far off.", "Whether it has a gap depends on its magnetic state, since it is a metal in at least one other that was tried.", "The structure's symmetry forbids piezoelectricity.", "For comparison, the crystal was relaxed again and calculated wholly in PBEsol, with a U of 3.5 eV on Ru. Its volume there is 1.2% smaller. That gives a mean electronic permittivity of 9.52 and no firm static one, with the lowest vibration at 111i cm⁻¹. That relaxation, and any run in PBEsol with phonons or Berry phases, count in this record's times, but not in its values.", "The remaining notes are on the crystal's structure and ground state.", "The crystal's relaxation began in space group C2/m with 15 atoms in the primitive cell, and didn't keep that symmetry.", "Without a U, the gap in r²SCAN of a compound with moments on an open d shell can be several times too narrow.", "The ground state leaves out spin–orbit coupling, which is strong on Ru, and can change or remove the moments, and with them the order and any gap."]}, "run_times": {"this_property": ["r²SCAN finite-difference Γ-point phonons with their ground state (30 atoms, 100 k-points, spin-polarised): 2.8 h on 16 vCPUs (AMD EPYC).", "r²SCAN single point with Berry-phase polarisation, 46 runs (30 atoms, 150 k-points, spin-polarised): 5.1 to 11 min each on 16 vCPUs, summing to 6.1 h.", "HSE06 single point (30 atoms, 24 k-points, spin-polarised): 13 min on 16 vCPUs (AMD EPYC).", "HSE06 DFPT permittivity and Born charges with their ground state (30 atoms, 24 k-points, spin-polarised): 99 min on 32 vCPUs (AMD EPYC).", "PBEsol+U single point, 5 runs (30 atoms, spin-polarised): from 8 s (24 k-points) to 98 s (144 k-points) on 16 vCPUs, summing to 2.8 min.", "PBEsol+U search for the lowest filling of the orbitals (30 atoms, 8 k-points, spin-polarised, light settings): 4.8 min on 4 vCPUs (AMD EPYC).", "PBEsol+U single point with band energies, 4 runs (30 atoms, 100 k-points, spin-polarised): from 43 s (bands at 91 k-points) to 2.9 min (bands at 198 k-points) on 16 vCPUs (AMD EPYC), summing to 6.0 min.", "PBEsol+U DFPT permittivity and Born charges with their ground state (30 atoms, 100 k-points, 240-point k-mesh for the field's response in a reduced basis, spin-polarised): 14 min on 32 vCPUs (AMD EPYC).", "PBEsol+U relaxation (30 atoms, 60 k-points, spin-polarised, 7 steps): 1.9 min on 16 vCPUs (AMD EPYC).", "PBEsol+U DFPT Γ-point phonons, permittivity and Born charges with their ground state (30 atoms, 100 k-points, 240-point k-mesh for the field's response in a reduced basis, spin-polarised): 89 min on 32 vCPUs (AMD EPYC).", "Together these used 256 vCPU-hours."]}}